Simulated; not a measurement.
{"formula": "Na2CdThS4", "space_group": "P2/m", "property": "spin–orbit splittings at the band edges", "method": {"name": "r²SCAN with spin–orbit coupling", "program": "dft", "known_error": "In our tests on 11 semiconductors with no atom heavier than tellurium, r²SCAN's split-off energies were typically 5% under the measured ones (in Carrier and Wei, arXiv:cond-mat/0403409), while its gaps are usually too narrow, and its spin splittings have had only one test against measurement (Sakano et al., arXiv:1205.3005)."}, "notes": ["The bands, and so the gap, were made self-consistent with spin–orbit coupling, with no atom moved.", "The crystal has an inversion, which with time reversal keeps every level twofold, so no band's spins are split.", "Coordinates of k are in the reciprocal axes of the conventional cell.", "The remaining notes are on the crystal's structure and ground state.", "The gap in r²SCAN is typically 20 to 30% too narrow, by our tests."], "structure": {"cell": {"a": 6.818, "b": 4.068, "c": 7.103, "beta": 109.7}, "sites": [["Na", "1a", 0, 0, 0], ["Na", "1e", 0.5, 0.5, 0], ["Cd", "1f", 0, 0.5, 0.5], ["Th", "1g", 0.5, 0, 0.5], ["S", "2m", 0.2372, 0, 0.7246], ["S", "2n", 0.2606, 0.5, 0.2603]], "relaxed_in": "r²SCAN", "starting_structure": "a calculated one from the Alexandria database"}, "values": {"r²SCAN_gap_without_the_coupling_eV": 2.48, "r²SCAN_gap_with_the_coupling_eV": 2.47, "valence_top_at": "zone-boundary point k = (0, 0.5, 0)", "conduction_bottom_at": "Γ", "valence_spin_splitting_meV": 0, "valence_spin_splitting_coefficient_α_eV_Å": 0, "conduction_spin_splitting_meV": 0, "conduction_spin_splitting_coefficient_α_eV_Å": 0}, "ground_state": {"method": "r²SCAN", "program": "dft", "energy_above_hull_meV_per_atom": 41, "magnetic_order": "none"}, "notes_on_the_results": {"notes": ["Without the coupling, neither edge is a threefold level that lies clear of the other bands, so no split-off energy is given."]}, "run_times": {"this_property": ["r²SCAN+SOC single point with band energies (8 atoms, 54 k-points, with a search for the band edges over many further k-points): 16 s on 16 vCPUs (Intel Xeon)."]}}